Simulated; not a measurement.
{"formula": "La2FeIn8", "space_group": "P4/mmm", "property": "Bader charges", "method": {"name": "r²SCAN, with Bader's analysis of the density", "program": "our DFT code", "known_error": "In our tests on over 100 crystals, our DFT code's and VASP's mean charges of an element differed by 0.01 e in the median, and by about 0.3 e at most, in perchlorates, where our DFT code's match a calculation with all the electrons."}, "notes": ["Sites are numbered by element in the order of the structure's list, and are given only where an element's atoms differ by 0.05 e or more.", "A Bader charge is not an oxidation state: in a salt it's usually smaller, and in an alloy it also counts how the atoms share the space.", "Our own script averages the atoms' charges, and gives any maximum of the density on a bond between two like atoms of a non-metal or metalloid to those atoms.", "Electrons between the atoms, as in an electride, count as an atom's unless the density has a maximum there.", "The remaining notes are on the crystal's structure and ground state.", "r²SCAN puts the magnetic metals Cr, Fe and Co too low in energy beside many of their compounds, so one that has been made can seem unstable, most of all where that element is among its competing phases.", "r²SCAN can give a metal moments that are too large, or that the real one lacks, and can choose the wrong order."], "structure": {"cell": {"a": 4.737, "c": 12.446}, "sites": [["La", "2g", 0, 0, 0.3065], ["Fe", "1a", 0, 0, 0], ["In", "2e", 0, 0.5, 0.5], ["In", "2h", 0.5, 0.5, 0.3072], ["In", "4i", 0, 0.5, 0.1178]], "relaxed_in": "r²SCAN", "starting_structure": "a guess, made by putting other elements into a known structure and scaling its cell"}, "values": {"mean_charges_e": {"La": 1.23, "Fe": -0.08, "In": -0.3}, "charges_of_unlike_sites_e": {"In1": -0.39, "In2": -0.41, "In3": -0.2}, "mean_basin_volumes_Å3": {"La": 23.5, "Fe": 16.2, "In": 27.0}}, "ground_state": {"method": "r²SCAN", "program": "our DFT code", "energy_above_hull_meV_per_atom": 30, "magnetic_order": "antiferromagnetic"}, "run_times": {"this_property": ["Our DFT code, r²SCAN single point with Bader charges (22 atoms, 243 k-points, spin-polarised): 51 s on 16 vCPUs (AMD EPYC)."]}}